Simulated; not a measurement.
{"formula": "Y2Au3Ga4Al", "space_group": "P-4m2", "property": "relaxed structure and formation energy", "method": {"name": "r²SCAN", "program": "our DFT code", "known_error": "On alloys and other crystals with few anions or none in our tests, it missed measured formation enthalpies by 0.05 eV per atom and volumes by 1.5% on average. Its competing phases and elements may have used any of our builds. Put on one zero, their energies agreed within 0.13 meV per atom in nine of ten, but about one magnetic run in fifty ended in another state."}, "notes": ["A learned potential took the relaxation's first steps, and DFT finished it. No distortion of lower symmetry was looked for, except any that an order of spins or orbitals brings, so the crystal may be unstable against one.", "The values with spin–orbit coupling rest on a further run, with no atom moved. All the others leave it out. In our tests on six compounds, our DFT code and VASP differed by 0.01 eV per atom on average in the coupling's effect on the formation energy.", "The hull is built from a list of measured and predicted phases of these elements, in the same method. Most of those were relaxed by a learned potential and then loosely by DFT, which in a few left the potential's cell as it was.", "In our tests the cohesive energies of 22 transition metals missed by 0.4 eV per atom on average, and a compound carries its elements' errors in proportion.", "The states at the Fermi level are averaged over about 0.1 eV.", "A label such as Au1 counts that element's sites, in the structure's order.", "The formation energy is relative to hcp Y (ferromagnetic in r²SCAN, unlike the real metal; the moments lower that metal by about 40 meV per Y atom), fcc Au, α-Ga and fcc Al.", "Our list of phases has no other structure of this formula, so none was compared."], "structure": {"cell": {"a": 4.109, "c": 11.366}, "sites": [["Y", "2g", 0, 0.5, 0.2434], ["Au", "1a", 0, 0, 0], ["Au", "2g", 0, 0.5, 0.6417], ["Ga", "1c", 0.5, 0.5, 0.5], ["Ga", "1d", 0, 0, 0.5], ["Ga", "2g", 0, 0.5, 0.8589], ["Al", "1b", 0.5, 0.5, 0]], "relaxed_in": "r²SCAN", "before_relaxation": {"source": "a calculated one from the Alexandria database", "space_group": "P-4m2", "cell": {"a": 4.155, "c": 11.426}, "sites": [["Y", "2g", 0, 0.5, 0.2415], ["Au", "1a", 0, 0, 0], ["Au", "2g", 0, 0.5, 0.641], ["Ga", "1c", 0.5, 0.5, 0.5], ["Ga", "1d", 0, 0, 0.5], ["Ga", "2g", 0, 0.5, 0.8587], ["Al", "1b", 0.5, 0.5, 0]]}}, "values": {"formation_energy_eV_per_atom": -0.673, "energy_above_hull_meV_per_atom": 10, "cohesive_energy_eV_per_atom": 4.02, "band_gap_eV": 0.0, "states_at_fermi_level_per_eV_per_atom": 0.35, "unenhanced_sommerfeld_coefficient_mJ_per_K2_per_mol_of_atoms": 0.83, "density_g_per_cm3": 9.3, "volume_Å3_per_atom": 19.19, "magnetic_order": "none", "formation_energy_with_spin_orbit_eV_per_atom": -0.7, "band_gap_with_spin_orbit_eV": 0.0, "states_at_fermi_level_with_spin_orbit_per_eV_per_atom": 0.34, "dimensions_of_bonding": 3, "is_polar": false, "nearest_neighbours_Å": {"Au–Ga": 2.47, "Ga–Al": 2.61, "Y–Ga": 3.13}, "neighbours": {"Y": "8 Ga (4 at 3.13 and 4 at 3.57 Å), 6 Au (4 at 3.19 and 2 at 3.45 Å) and 2 Al at 3.45 Å", "Au1": "4 Ga at 2.61 Å, 4 Al at 2.91 Å and 4 Y at 3.45 Å [distorted cuboctahedron]", "Au2": "5 Ga (1 at 2.47 and 4 at 2.61 Å) and 4 Y at 3.19 Å", "Ga1 and Ga2": "4 Au at 2.61 Å, 4 Ga at 2.91 Å and 4 Y at 3.57 Å [distorted cuboctahedron]", "Ga3": "3 Au (1 at 2.47 and 2 at 2.61 Å), 2 Al at 2.61 Å and 4 Y at 3.13 Å", "Al": "4 Ga at 2.61 Å, 4 Au at 2.91 Å and 4 Y at 3.45 Å [distorted cuboctahedron]"}, "lowest_mixture_of_other_formulas": [{"formula": "Y2Au3Ga5", "space_group": "P-4m2", "share_of_atoms": 0.5, "formation_energy_eV_per_atom": -0.655, "structure_is_by_analogy": true}, {"formula": "YAuGa", "space_group": "Imm2", "share_of_atoms": 0.225, "formation_energy_eV_per_atom": -0.921, "structure_is_by_analogy": true}, {"formula": "AuAl2", "space_group": "Fm-3m", "share_of_atoms": 0.15, "formation_energy_eV_per_atom": -0.483, "structure_is_from": "the Materials Project"}, {"formula": "YAuGa3", "space_group": "I4mm", "share_of_atoms": 0.125, "formation_energy_eV_per_atom": -0.614, "structure_is_by_analogy": true}], "energy_above_that_mixture_meV_per_atom": 10}, "notes_on_the_results": {"notes": ["No lower state came from starting with parallel or opposed spins."]}, "run_times": {"relaxation_and_ground_state": ["The learned potential PET-MAD, first guess at the structure, which DFT may not use (10 atoms): 13 s on 4 vCPUs (AMD EPYC).", "Our DFT code, r²SCAN single point, 8 runs (10 atoms): from 10 s (196 k-points, light settings) to 34 s (196 k-points, spin-polarised, light settings) on 4 vCPUs, summing to 2.8 min.", "Our DFT code, r²SCAN single point, 4 runs (20 atoms, spin-polarised, light settings): from 20 s to 29 s (both of those: 98 k-points) on 16 vCPUs, summing to 1.7 min.", "Our DFT code, r²SCAN relaxation (10 atoms, 196 k-points, 6 steps): 35 s on 4 vCPUs (AMD EPYC).", "Our DFT code, r²SCAN relaxation (10 atoms, 432 k-points, 5 steps): 16 s on 16 vCPUs (AMD EPYC).", "Our DFT code, r²SCAN single point with band energies (10 atoms, 256 k-points, bands at 115 k-points): 12 s on 16 vCPUs (AMD EPYC).", "Our DFT code, r²SCAN single point with density of states (10 atoms, 147 k-points, 1,176-point k-mesh for the density of states): 12 s on 16 vCPUs (AMD EPYC).", "Our DFT code, r²SCAN+SOC single point with density of states (10 atoms, 147 k-points, 1,176-point k-mesh for the density of states): 32 s on 16 vCPUs (AMD EPYC).", "Together these used 61 vCPU-minutes."]}}